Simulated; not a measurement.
{"formula": "Si3N4", "space_group": "Fd-3m", "property": "relaxed structure and ground state", "method": {"name": "PBE+D3", "program": "dft", "in_general": "The crystal is relaxed with density functional theory in a plane-wave PAW code, using PBE+D3, with spin. That is PBE, a GGA functional, with the D3(BJ) correction for dispersion forces. DFT starts from a learned potential's guess (PET-MAD or PET-OMat) where that lies near the starting structure, and from the starting structure too where the guess goes far. A few collinear magnetic orders are tried wherever a moment survives, and the relaxation keeps the starting symmetry unless such an order lowers it. All this is at 0 K, for perfectly ordered crystals, without zero-point energy, spin–orbit coupling or a Hubbard U."}, "structure": {"origin_choice": 2, "cell": {"a": 7.736}, "sites": [["Si", "8a", 0.125, 0.125, 0.125], ["Si", "16d", 0.5, 0.5, 0.5], ["N", "32e", 0.2573, 0.2573, 0.2573]], "relaxed_in": "PBE+D3", "starting_structure": "a calculated one from the Open Quantum Materials Database", "before_relaxation": {"space_group": "Fd-3m", "origin_choice": 2, "cell": {"a": 7.747}, "sites": [["Si", "8a", 0.125, 0.125, 0.125], ["Si", "16d", 0.5, 0.5, 0.5], ["N", "32e", 0.2574, 0.2574, 0.2574]]}}, "values": {"volume_Å3_per_atom": 8.27, "density_g_per_cm3": 4.03, "formation_energy_eV_per_atom": -1.1, "band_gap_eV": 3.42, "least_direct_gap_eV": 3.46, "magnetic_order": "none"}, "notes_on_the_results": {"notes": ["Relaxed Si₃N₄: space group Fd-3m, 14 atoms in the primitive cell, 8.27 Å³ per atom, 4.03 g/cm³", "Neighbours: Si1 has 4 N at 1.77 Å [SiN₄ tetrahedron]. Si2 has 6 N at 1.88 Å [SiN₆ octahedron, angles 86 to 94°]. N has 4 Si (1 at 1.77 and 3 at 1.88 Å). The shortest Si–Si distance is 2.73 Å.", "Formation energy: −1.100 eV per atom, from Si (space group Fd-3m) and N₂ molecules.", "Magnetism: no moments survive from a start with parallel spins.", "Band gap (PBE+D3): 3.42 eV, indirect, from a point near k = (0.33, 0.33, 0) to Γ. The least direct gap is 3.46 eV, at Γ. Here k is in the reciprocal axes of the conventional cell."]}, "run_times": {"this_calculation": ["PBE+D3 single point, 2 runs (14 atoms): 3 s (5×5×5 k-mesh, spin-polarised) and 6 s (7×7×7 k-mesh) on 4 vCPUs (AMD EPYC).", "PBE+D3 relaxation (14 atoms, 5×5×5 k-mesh, 5 steps): 4 s on 4 vCPUs (AMD EPYC).", "PBE+D3 single point with band energies, 2 runs (14 atoms, 5×5×5 k-mesh): 3 s (bands at 11 k-points) and 4 s (bands at 33 k-points) on 4 vCPUs (AMD EPYC).", "s-dftd3, D3 dispersion energies at several volumes (14 atoms): 1 s on 4 vCPUs (AMD EPYC).", "Together these used 84 vCPU-seconds."]}}